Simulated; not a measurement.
{"formula": "Sr2PdZn3", "space_group": "Pmm2", "property": "electric field gradients and quadrupole couplings", "method": {"name": "r²SCAN", "program": "our DFT code", "known_error": "In our tests on 74 crystals, 83 quadrupole couplings of various elements lay typically 10% from the measured ones, and within 25% four times in five, though small ones can be far off."}, "notes": ["The gradients are for atoms at rest. Vzz is the tensor's principal value of largest size. A coupling is the size of eQVzz/h, for the isotope's tabulated quadrupole moment Q (Stone, IAEA, INDC(NDS)-0833, 2021). A site's number counts its element's sites in the structure's order.", "The gradient at Pd is what is left of large parts that cancel. In our repeats of gradients over 0.3 × 10²¹ V/m² that passed our other checks, our DFT code's and VASP's sizes differed by over a quarter at 3 of 36 sites of Pd and 12 of 55 of Pt."], "caution": "Some of these results are doubtful; see the notes after them.", "values": {"sites": {"Sr1": {"Vzz_1e21_V_per_m2": -2.63, "asymmetry": 0.32, "isotope": "87Sr", "quadrupole_coupling_size_MHz": 19.4, "highest_NQR_line_MHz": 3.21}, "Sr2": {"Vzz_1e21_V_per_m2": -4.02, "asymmetry": 0.26, "isotope": "87Sr", "quadrupole_coupling_size_MHz": 29.7, "highest_NQR_line_MHz": 4.91}, "Pd": {"Vzz_1e21_V_per_m2": 6.72, "asymmetry": 0.06, "isotope": "105Pd", "quadrupole_coupling_size_MHz": 107, "highest_NQR_line_MHz": 32.2}, "Zn1": {"Vzz_1e21_V_per_m2": 6.82, "asymmetry": 0.22, "Vzz_axis": "along a", "isotope": "67Zn", "quadrupole_coupling_size_MHz": 20.1, "highest_NQR_line_MHz": 5.98}, "Zn2": {"Vzz_1e21_V_per_m2": 7.26, "asymmetry": 0.17, "Vzz_axis": "along a", "isotope": "67Zn", "quadrupole_coupling_size_MHz": 21.4, "highest_NQR_line_MHz": 6.39}, "Zn3": {"Vzz_1e21_V_per_m2": 4.67, "asymmetry": 0.05, "Vzz_axis": "along a", "isotope": "67Zn", "quadrupole_coupling_size_MHz": 13.8, "highest_NQR_line_MHz": 4.13}}}, "structure": {"cell": {"a": 4.371, "b": 4.418, "c": 7.654}, "sites": [["Sr", "1a", 0, 0, 0], ["Sr", "1b", 0, 0.5, 0.4797], ["Pd", "1c", 0.5, 0, 0.3213], ["Zn", "1c", 0.5, 0, 0.6533], ["Zn", "1d", 0.5, 0.5, 0.1565], ["Zn", "1d", 0.5, 0.5, 0.8206]], "relaxed_in": "r²SCAN", "starting_structure": "a calculated one from the Alexandria database"}, "ground_state": {"method": "r²SCAN", "program": "our DFT code", "energy_above_hull_meV_per_atom": 10, "magnetic_order": "none"}, "notes_on_the_results": {"notes": ["At Sr1, Sr2 and Pd, a coarser mesh of k-points may change the gradient by up to a quarter, or by 0.04 × 10²¹ V/m² where it is small."]}, "run_times": {"this_property": ["Our DFT code, r²SCAN single point with electric field gradients (6 atoms, 2,704 k-points): 24 s on 16 vCPUs (AMD EPYC).", "Our DFT code, r²SCAN single point with electric field gradients (6 atoms, 1,200 k-points): 53 s on 4 vCPUs (AMD EPYC).", "Together these used 9.9 vCPU-minutes."]}}